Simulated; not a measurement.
{"film": "amorphous In–Ga oxide (In:Ga = 1:2)", "defect": "one H in an oxygen vacancy", "series": "Single H atoms in oxygen vacancies in amorphous In–Ga oxide (In:Ga = 1:2), from site to site", "method": "Plane-wave PAW DFT in our DFT code, at the one k-point (¼, ¼, ¼) and at the film's own fixed lattice. r²SCAN found the structures, with the middle of a smooth cutoff at 330 eV in the searches and then at 540 eV. HSE06, DD-PBE0 and HISS are single points at those structures, at 510 eV. DD-PBE0 has 1/ε∞ = 0.284 of exact exchange, by the film's calculated ε∞, and HISS is a double range-separated hybrid. An even number of electrons was relaxed without spin, and then tested for a lower magnetic state in r²SCAN, but in the hybrids only at saddles with a narrow gap. \"HSE06, relaxed\" is no single point, but has each structure converged again in HSE06. At each charge DFT relaxed starting structures about the site, and for a full shell that stayed there a learned potential proposed more. The lowest form at the site was taken, which needn't be the lowest in the cell. Where hops were searched, it then settled, step by step, into any lower minimum that it reaches with its electrons kept, either over less than 0.2 eV or, if that minimum is no hop away, by a way no higher than its lowest hop. Values are for the settled form unless they say otherwise. Only forms with the H on metal were searched, and a hydroxyl beside trapped electrons may lie lower. Further electrons count as the defect's if a metal within 4.2 Å of the H has a good share of them, so their trap may be a new bond beside it. Some starts at −1 moved metals or an O by 1 to 3 Å to make room for one, and how fast such a form arises is unknown. The learned potential followed up only the first round of those starts, and only where that gave a new or lower form. A formation energy has the Fermi level at the conduction edge, counts O from ½O₂ and H from ½H₂ at rest, and has Kumagai and Oba's correction for a charge's images. A level (q/q′) is the Fermi level at which those charges tie. Levels are counted from the same method's conduction edge in the perfect cell, with its atoms at rest, so a negative one is in the gap and a positive one in the band. That edge is at Γ, from a 2×2×2 mesh. Electrons that spread over more than a quarter of the atoms are the band's, and give no value. Atoms' shares and charges, lengths and harmonic wavenumbers are r²SCAN's. A free energy adds the ideal gas and three modes for each atom that comes or goes, and no other change in the film's vibrations or edges. To see whether the glass itself had relaxed, each full shell's form was undone, with any missing O put back in the best of up to 25 holes. A form one hop away wasn't, and may include such a gain. It's the end of one of the lowest few hops, and others may end lower. In, Ga and Zn count as bonded to O within 2.65, 2.35 and 2.5 Å, and to H within 2.45, 2.2 and 2.25. A bond to O is broken or made if it passes that by 0.15 Å on both sides. Coordinates are in Å from the O, the vacant site, the H or the middle of two H.", "film's_making": "The film is modelled by 8 cubic, periodic and stoichiometric cells of 180 atoms, with no surface and no hydrogen of their own. A learned potential cooled each from a melt, at 10 K/ps from 1,900 to 700 K, at no pressure. r²SCAN relaxed the cells to zero pressure, though a cube keeps a shear stress of about 1 GPa, and aged them: it put a vacancy (neutral, and +2) or a proton at each O, or a hydride beside each metal atom, relaxed, undid that and relaxed again, and kept any form that was over 0.04 eV lower with no O–O or metal–metal bond. A wider search can still find lower ones. A sputtered or ALD film isn't made so, and its structure may differ.", "known_errors": "At 34 sites r²SCAN's search was repeated with twice the effort and another seed. Of their 60 forms, 49 kept their energy within 0.05 eV. Seven came out lower, by up to 0.4 eV (about 30% of r²SCAN's gap), and four higher, by up to 0.75. Forms in five compositions were relaxed again in cells eight times as large, in r²SCAN at the lower cutoff and with no new search. Some bare vacancies then gave their electrons to the band, and fell by 0.4 to 1.5 eV (30% of r²SCAN's gap or more), so the small cell can hold forms that a film wouldn't. They were all three neutral ones whose filled level lay within 0.3 eV of the conduction edge, three of 13 from there to 0.7, and seven of nine at +1 within 0.6, but none of 13 deeper forms. With electrons kept at the defect, 39 levels moved by 0.05 eV (root mean square; 4% of that gap), and 81 formation energies by 0.06, but 20 others, in which more than five atoms move over 0.5 Å, by 0.18 (15%). At the same structures, 16 r²SCAN levels differed in VASP by 0.04 eV, and 40 formation energies by 0.07 (root mean squares; 3 and 5% of the gap). From each method's conduction edge, 29 levels lay on average 0.57 eV higher in r²SCAN than in the RPA with G₀W₀'s edge, and 0.40 higher in HSE06 (19 and 14% of G₀W₀'s gap). DD-PBE0's and HISS's differed from the RPA's by 2 and 5% of it (root mean squares), though their gaps are 17% wider. Those tests were made before starts that rearrange the film were added at −1. With about twice the starts, that form's energy then stayed within 0.05 eV at 11 of 16 sites, fell at two, by up to 0.7 eV (about half of r²SCAN's gap), and rose at three, by up to 0.5. In cells eight times as large, 20 forms with two electrons trapped beside one H were relaxed again too. Five of the nine whose filled level lay over r²SCAN's conduction edge or within 0.3 eV of it gave them to the band, but none of 11 deeper ones. With their electrons kept, their levels moved by 0.05 eV (root mean square; 3% of r²SCAN's gap). ", "lab_check": "We found no measured thermodynamic level or formation energy of this defect in an amorphous film, so those and their trends with composition are unchecked. In crystalline ZnO, r²SCAN makes H on an O site a shallow donor, as is observed. Five of hydrogen's harmonic wavenumbers in crystalline ZnO and In₂O₃ were 5.3% from measured ones in r²SCAN (root mean square, with the stretches' anharmonicity taken out), which just misses our bar of 5%. This defect's two were 8% low and 5% high. HSE06's gap of amorphous InGaZnO₄ is 21% under measured ones, and DD-PBE0's and HISS's are 8 to 9% over.", "cell": {"atoms": "In24 Ga48 O108", "side_Å": 13.18, "film's_density_g/cm³": 5.82}, "site": "cell 8, site 115 (In2Ga), an O that was chosen at random, apart from its cell's others", "that_O_in_the_perfect_film": {"its_metals_(and_how_many_O_each_has)": "Ga at 1.78 Å (4 O), In at 2.05 Å (6 O), In at 2.12 Å (6 O)", "Bader_charge_e": -1.29, "electron's_potential_energy_over_the_mean_at_O_eV": 0.5, "atoms_within_3.5_Å_xyz": "O 0.00 0.00 0.00; Ga 0.69 1.39 0.86; In -1.82 -0.93 0.15; In 0.54 -0.99 -1.79; O -1.54 -0.68 -2.03; O -0.43 -2.71 -0.66; O -0.97 -1.80 1.96; O 2.51 -0.96 -1.09; O -0.61 2.67 1.01; O 2.21 1.95 -0.16; O 1.41 1.04 2.49; O 1.38 1.10 -2.56; Ga 0.19 -3.09 1.30; Ga 3.15 0.75 -1.23"}, "cell's_gap_eV": {"r²SCAN": 1.74, "HSE06": 2.8, "DD-PBE0": 3.84, "HISS": 3.78, "HSE06, relaxed": 2.84}, "calculated_static_permittivity_in_the_correction": 12.8, "charges": [{"charge": "+1", "starting_structures": "24", "hydrogen_is": "H on metal", "hydrogen": [{"nearest_O_Å": 2.578, "its_metals": "Ga at 1.62 Å (3 O), In at 2.11 Å (5 O), In at 2.44 Å (5 O)", "Bader_charge_e": -0.47}], "from_the_chosen_site_Å": 0.12, "film's_change": {"furthest_move": "In by 0.21 Å"}, "atoms_within_3.5_Å_xyz": "H 0.00 0.00 0.00; Ga 0.68 1.25 0.77; In -1.80 -1.10 0.06; In 0.60 -1.24 -2.02; O -1.44 -0.66 -2.03; O -0.87 -1.80 1.86; O -0.61 2.52 0.92; O 2.19 1.82 -0.24; O 1.41 0.86 2.38; O -0.41 -2.76 -0.79; O 2.46 -1.06 -1.13; O 1.37 0.96 -2.63; O -3.29 0.33 0.99; Ga 3.13 0.65 -1.34", "H's_wavenumbers_cm⁻¹": [1714, 768, 646], "formation_energy_eV": {"r²SCAN": 3.32, "HSE06": 3.45, "DD-PBE0": 3.95, "HISS": 4.2, "HSE06, relaxed": 3.46}, "of_which_the_images'_correction_in_r²SCAN_eV": 0.12, "a_lower_form_one_hop_away": {"hop": "from H on metal to a hydroxyl", "barrier_in_r²SCAN_eV": 1.5, "formation_energy_eV": {"r²SCAN": 2.48, "HSE06": 2.52, "DD-PBE0": 3.05, "HISS": 3.41, "HSE06, relaxed": 2.54}}, "to_add_for_a_free_energy_eV": {"for its O, against 0.2 bar of O₂": {"100 °C": -0.4}, "for its H, against 0.05 bar of H₂": {"100 °C": 0.31}, "note": "Those two gases can't be in equilibrium together. In H₂, water sets a far lower potential for O, which wasn't calculated."}}, {"charge": "0", "starting_structures": "8, of which 5 gave electrons to the conduction band", "hydrogen_is": "H on metal", "hydrogen": [{"nearest_O_Å": 2.688, "its_metals": "Ga at 1.58 Å (3 O), In at 2.20 Å (5 O)", "Bader_charge_e": -0.44}], "trapped_electrons": {"of_the_highest_filled_level": "In with 3 O has 33% (and gains 0.52 e)"}, "from_the_chosen_site_Å": 0.08, "film's_change": {"furthest_move": "In by 2.39 Å", "move_over_0.5_Å": "1 In and 1 O", "bonds_broken": "3 In–O and 2 Ga–O", "bonds_made": "2 In–O and 1 Ga–O"}, "trapped_electrons'_Kohn–Sham_level_eV": {"r²SCAN": -0.37, "HSE06": -0.93, "DD-PBE0": -1.83, "HISS": -1.42, "HSE06, relaxed": -1.06}, "formation_energy_eV": {"r²SCAN": 4.56, "HSE06": 4.42, "DD-PBE0": 4.48, "HISS": 4.79, "HSE06, relaxed": 4.41}}, {"charge": "−1", "starting_structures": "66, of which 38 gave electrons to the conduction band and 6 went to another place or bonding", "hydrogen_is": "H on metal", "hydrogen": [{"nearest_O_Å": 2.747, "its_metals": "Ga at 1.58 Å (3 O), In at 2.36 Å (5 O)", "Bader_charge_e": -0.45}], "trapped_electrons": {"of_the_highest_filled_level": "In with 2 O has 37% (and gains 1.05 e)"}, "from_the_chosen_site_Å": 0.15, "film's_change": {"furthest_move": "In by 2.20 Å", "move_over_0.5_Å": "1 In and 3 O", "bonds_broken": "4 In–O and 2 Ga–O", "bonds_made": "1 In–O and 1 Ga–O"}, "atoms_within_3.5_Å_xyz": "H 0.00 0.00 0.00; Ga 0.56 1.13 0.94; In 0.58 -1.36 -1.84; In -2.14 0.78 -1.01; O 2.07 1.80 -0.06; O -1.23 -0.59 -2.42; O -0.74 2.45 1.09; O 2.40 -1.06 -0.95; O -0.79 -1.79 2.03; O -0.40 -2.84 -0.75; O 1.29 0.82 2.56; O 1.38 1.00 -2.48; Ga 0.10 -3.08 1.17; Ga 3.07 0.64 -1.15; O -1.25 2.47 -2.05", "H's_wavenumbers_cm⁻¹": [1839, 706, 625], "trapped_electrons'_Kohn–Sham_level_eV": {"r²SCAN": -0.55, "HSE06": -1.14, "DD-PBE0": -2.05, "HISS": -1.63, "HSE06, relaxed": -1.17}, "formation_energy_eV": {"r²SCAN": 4.4, "HSE06": 3.97, "DD-PBE0": 3.59, "HISS": 3.97, "HSE06, relaxed": 3.93}, "of_which_the_images'_correction_in_r²SCAN_eV": 0.07, "to_add_for_a_free_energy_eV": {"for its O, against 0.2 bar of O₂": {"100 °C": -0.4}, "for its H, against 0.05 bar of H₂": {"100 °C": 0.31}, "note": "Those two gases can't be in equilibrium together. In H₂, water sets a far lower potential for O, which wasn't calculated."}}], "level_(+1/−1)_from_the_conduction_edge_eV": {"r²SCAN": 0.54, "HSE06": 0.26, "DD-PBE0": -0.18, "HISS": -0.12, "HSE06, relaxed": 0.24}, "that_level_with_the_lower_forms_one_hop_away_eV": {"r²SCAN": 0.96, "HSE06": 0.73, "DD-PBE0": 0.27, "HISS": 0.28, "HSE06, relaxed": 0.69}, "stable_charge_at_the_conduction_edge,_before_any_hop": {"r²SCAN": "+1", "HSE06": "+1", "DD-PBE0": "−1", "HISS": "−1", "HSE06, relaxed": "+1"}, "those_methods_agree_on_it": false, "formation_energy_of_this_site's_vacancy_with_no_H,_before_any_settling_elsewhere,_by_charge_eV": {"+2": {"r²SCAN": 4.66, "HSE06": 4.9, "DD-PBE0": 5.83, "HISS": 6.01, "HSE06, relaxed": 4.96}, "0": {"r²SCAN": 3.49, "HSE06": 3.31, "DD-PBE0": 3.41, "HISS": 3.83, "HSE06, relaxed": 3.3}}, "energy_of_filling_it_from_H₂,_for_each_H,_with_electrons_at_the_conduction_edge_eV": {"from charge 0 to +1": {"r²SCAN": -0.17, "HSE06": 0.13, "DD-PBE0": 0.54, "HISS": 0.37, "HSE06, relaxed": 0.15}, "from charge +2 to +1": {"r²SCAN": -1.34, "HSE06": -1.45, "DD-PBE0": -1.88, "HISS": -1.8, "HSE06, relaxed": -1.5}}, "notes": ["At charge 0, in r²SCAN, the highest filled level lies over the conduction edge or within 0.6 eV of it, so in a larger cell the band may take its electrons.", "At charge −1, the film doesn't go back once the defect is undone, but in r²SCAN stays 0.95 eV over where it began.", "In DD-PBE0 and HISS, the other charge is the stable one after that hop."], "note_on_the_runs": "A run of rough relaxations has up to four, with the time of all and the steps of the longest.", "run_times": ["rough r²SCAN relaxations of a search, in our DFT code, 11 runs (180 atoms): 63 to 364 s each on 8 vCPUs (AMD EPYC).", "relaxations with a learned potential, and not DFT, 2 runs (180 atoms): 7 to 8 s each on one shared H100.", "rough r²SCAN relaxations of a search, in our DFT code, 31 runs (180 atoms): 142 to 2,060 s each on 4 vCPUs (AMD EPYC, Intel Xeon).", "r²SCAN relaxation and single point, in our DFT code, 5 runs (180 atoms): 181 to 384 s each on 8 vCPUs (AMD EPYC).", "single points in HSE06, DD-PBE0, HISS, with the search for lower states, in our DFT code (180 atoms): 733 s on 16 vCPUs (AMD EPYC).", "HSE06 relaxation and single point, in our DFT code (180 atoms): 766 s on 16 vCPUs (AMD EPYC).", "r²SCAN force constants by finite differences, in our DFT code, 3 runs (180 atoms): 195 to 323 s each on 8 vCPUs (AMD EPYC, Intel Xeon).", "single points in HSE06, DD-PBE0, HISS, with the search for lower states, in our DFT code, 2 runs (180 atoms): 56 to 83 s each on one H100.", "HSE06 relaxation and single point, in our DFT code, 2 runs (180 atoms): 32 to 43 s each on one H100.", "the molecule O₂ in each method, in our DFT code (2 atoms): 44 s on one H200.", "the molecule H₂ in each method, in our DFT code (2 atoms): 43 s on one H200.", "single points in HSE06, DD-PBE0, HISS, with the search for lower states, in our DFT code (180 atoms): 38 s on one H200.", "HSE06 relaxation and single point, in our DFT code (180 atoms): 19 s on one H200.", "single points in r²SCAN, HSE06, DD-PBE0, HISS, with the search for lower states, in our DFT code (180 atoms): 131 s on one H200.", "single points in HSE06, with the search for lower states, in our DFT code (180 atoms): 2,797 s on 32 vCPUs (Intel Xeon)."]}